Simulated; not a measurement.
{"series": "A molecule breaks one of a surface atom's bonds (the etchant: H₂O; the proton's relay: H₂O; the surface: α-quartz SiO₂(0001) with 9.7 geminal silanols per nm²; the site: 1; the atom's end groups at first: F₂; the kind of bond: one to the solid; the earlier steps' gas: HF)", "what_changes": "the number of earlier steps on that atom", "about": "These values are gathered from the members' own records, and the series may have further members that aren't given here. A pair of members is compared in the methods that have both. The methods disagree on it if two put it in opposite orders, each by more than any stated margin, and it's otherwise too close to tell if one is within that margin. Signs are counted likewise. A percentage is null where the mean size is within the margin. Agreement between methods doesn't show that they're right.", "quantities": [{"quantity": "the barrier from the lowest earlier minimum on the surface to the saddle, in eV", "methods_and_checks": ["Plane-wave PAW DFT on slabs in VASP 6.6.1, with no zero-point terms. A learned potential proposed the structures, r²SCAN+rVV10 converged them, and any other method is a single point on those. Where 17 saddles from the same search were set against experiments, mostly for small molecules on silicon and metals, r²SCAN+rVV10's energy from the gas was off by 0.38 eV on average (70% of their mean size), and too low in 16. Against seven measured activation energies of eliminations from silanes, halodisilanes and germanes in the gas, r²SCAN+rVV10 with zero-point terms was off by 0.18 eV on average (8%), and missed our mark on the changes between like reactions (0.28 eV off, or about 100% of their mean size). On those molecules ωB97M-V (7%) and CCSD(T) (5%) met our marks. The highest step of one atom's removal didn't predict the measured activation energies of eight whole etches of Si and SiO₂, and missed our mark. Three of those, all by halogens or their atoms, had a stage for which no path to a stable product was found, and the other five were off by 0.8 eV on average (about 80%). These checks, and any counts of repeated searches, are from calculations in our DFT code, another code. The quickest 26 of 28 steps that were searched afresh in both codes had the same sort of outcome, though in one a search found only a part of the path. Their r²SCAN+rVV10 barriers and other energies differed by a mean 0.018 eV (under 2%), and by at most 0.05 eV but for two reaction energies (0.13 and 0.28 eV), whose searches probably found different products. The other 2 weren't compared. RPBE has no dispersion term, so can put a state that dispersion binds, as it does a large adsorbed molecule, far too high. The methods' agreement is therefore also counted without it. A value “on a cluster” is a hybrid's on the slab, corrected to the named method on a cluster that is cut from it, and so isn't independent of that hybrid's."], "members": [{"member": "0, (*O)₂SiF₂, bond to *O (a back bond)", "r²SCAN+rVV10": 1.34, "CCSD(T) on a cluster": 1.69, "HSE06-D3(BJ)": 1.54, "rev-vdW-DF2": 1.36, "RPBE": 1.99, "ωB97M-V on a cluster": 1.54}, {"member": "1, (*O)SiF₃, bond to *O (a back bond)", "r²SCAN+rVV10": 0.8, "CCSD(T) on a cluster": 0.99, "HSE06-D3(BJ)": 0.92, "rev-vdW-DF2": 0.82, "RPBE": 1.3, "ωB97M-V on a cluster": 0.88}], "agreement": {"margin": 0.03, "all methods but CCSD(T) on a cluster and RPBE and ωB97M-V on a cluster": {"on_each_member's_sign": {"agree": 2, "disagree": 0}, "on_each_pair's_order": {"agree": 1, "disagree": 0}}, "all methods": {"on_each_member's_sign": {"agree": 2, "disagree": 0}, "on_each_pair's_order": {"agree": 1, "disagree": 0}}, "HSE06-D3(BJ) against r²SCAN+rVV10": {"on_each_member's_sign": {"agree": 2, "disagree": 0}, "on_each_pair's_order": {"agree": 1, "disagree": 0}, "mean_difference": 0.16, "mean_absolute_difference_as_percent_of_the_mean_size": 15.0, "mean_absolute_difference_in_changes_between_members_as_percent_of_their_mean_size": 14.8}, "rev-vdW-DF2 against r²SCAN+rVV10": {"on_each_member's_sign": {"agree": 2, "disagree": 0}, "on_each_pair's_order": {"agree": 1, "disagree": 0}, "mean_difference": 0.02, "mean_absolute_difference_as_percent_of_the_mean_size": 1.9, "mean_absolute_difference_in_changes_between_members_as_percent_of_their_mean_size": 0.0}, "CCSD(T) on a cluster against r²SCAN+rVV10": {"on_each_member's_sign": {"agree": 2, "disagree": 0}, "on_each_pair's_order": {"agree": 1, "disagree": 0}, "mean_difference": 0.27, "mean_absolute_difference_as_percent_of_the_mean_size": 25.2, "mean_absolute_difference_in_changes_between_members_as_percent_of_their_mean_size": 29.6}, "RPBE against r²SCAN+rVV10": {"on_each_member's_sign": {"agree": 2, "disagree": 0}, "on_each_pair's_order": {"agree": 1, "disagree": 0}, "mean_difference": 0.575, "mean_absolute_difference_as_percent_of_the_mean_size": 53.7, "mean_absolute_difference_in_changes_between_members_as_percent_of_their_mean_size": 27.8}, "ωB97M-V on a cluster against r²SCAN+rVV10": {"on_each_member's_sign": {"agree": 2, "disagree": 0}, "on_each_pair's_order": {"agree": 1, "disagree": 0}, "mean_difference": 0.14, "mean_absolute_difference_as_percent_of_the_mean_size": 13.1, "mean_absolute_difference_in_changes_between_members_as_percent_of_their_mean_size": 22.2}}}, {"quantity": "the largest rise on the whole way from the reactants to the products, any desorption included, in eV", "methods_and_checks": ["Plane-wave PAW DFT on slabs in VASP 6.6.1, with no zero-point terms. A learned potential proposed the structures, r²SCAN+rVV10 converged them, and any other method is a single point on those. Where 17 saddles from the same search were set against experiments, mostly for small molecules on silicon and metals, r²SCAN+rVV10's energy from the gas was off by 0.38 eV on average (70% of their mean size), and too low in 16. Against seven measured activation energies of eliminations from silanes, halodisilanes and germanes in the gas, r²SCAN+rVV10 with zero-point terms was off by 0.18 eV on average (8%), and missed our mark on the changes between like reactions (0.28 eV off, or about 100% of their mean size). On those molecules ωB97M-V (7%) and CCSD(T) (5%) met our marks. The highest step of one atom's removal didn't predict the measured activation energies of eight whole etches of Si and SiO₂, and missed our mark. Three of those, all by halogens or their atoms, had a stage for which no path to a stable product was found, and the other five were off by 0.8 eV on average (about 80%). These checks, and any counts of repeated searches, are from calculations in our DFT code, another code. The quickest 26 of 28 steps that were searched afresh in both codes had the same sort of outcome, though in one a search found only a part of the path. Their r²SCAN+rVV10 barriers and other energies differed by a mean 0.018 eV (under 2%), and by at most 0.05 eV but for two reaction energies (0.13 and 0.28 eV), whose searches probably found different products. The other 2 weren't compared. RPBE has no dispersion term, so can put a state that dispersion binds, as it does a large adsorbed molecule, far too high. The methods' agreement is therefore also counted without it. A value “on a cluster” is a hybrid's on the slab, corrected to the named method on a cluster that is cut from it, and so isn't independent of that hybrid's."], "members": [{"member": "0, (*O)₂SiF₂, bond to *O (a back bond)", "r²SCAN+rVV10": 1.34, "CCSD(T) on a cluster": 1.69, "HSE06-D3(BJ)": 1.54, "rev-vdW-DF2": 1.36, "RPBE": 1.99, "ωB97M-V on a cluster": 1.54}, {"member": "1, (*O)SiF₃, bond to *O (a back bond)", "note": "It includes the relay's own desorption. In r²SCAN+rVV10 its surface after the step lies 0.41 eV above the lowest product found, so a better way to the gas may need up to that much less.", "r²SCAN+rVV10": 1.87, "CCSD(T) on a cluster": 1.69, "HSE06-D3(BJ)": 1.71, "rev-vdW-DF2": 1.67, "RPBE": 1.3, "ωB97M-V on a cluster": 1.71}], "agreement": {"margin": 0.03, "all methods but CCSD(T) on a cluster and RPBE and ωB97M-V on a cluster": {"on_each_member's_sign": {"agree": 2, "disagree": 0}, "on_each_pair's_order": {"agree": 1, "disagree": 0}}, "all methods": {"on_each_member's_sign": {"agree": 2, "disagree": 0}, "on_each_pair's_order": {"agree": 0, "disagree": 1}}, "HSE06-D3(BJ) against r²SCAN+rVV10": {"on_each_member's_sign": {"agree": 2, "disagree": 0}, "on_each_pair's_order": {"agree": 1, "disagree": 0}, "mean_difference": 0.02, "mean_absolute_difference_as_percent_of_the_mean_size": 11.2, "mean_absolute_difference_in_changes_between_members_as_percent_of_their_mean_size": 67.9}, "rev-vdW-DF2 against r²SCAN+rVV10": {"on_each_member's_sign": {"agree": 2, "disagree": 0}, "on_each_pair's_order": {"agree": 1, "disagree": 0}, "mean_difference": -0.09, "mean_absolute_difference_as_percent_of_the_mean_size": 6.9, "mean_absolute_difference_in_changes_between_members_as_percent_of_their_mean_size": 41.5}, "CCSD(T) on a cluster against r²SCAN+rVV10": {"on_each_member's_sign": {"agree": 2, "disagree": 0}, "on_each_pair's_order": {"agree": 0, "disagree": 0, "too_close_to_tell": 1}, "mean_difference": 0.085, "mean_absolute_difference_as_percent_of_the_mean_size": 16.5, "mean_absolute_difference_in_changes_between_members_as_percent_of_their_mean_size": 100.0}, "RPBE against r²SCAN+rVV10": {"on_each_member's_sign": {"agree": 2, "disagree": 0}, "on_each_pair's_order": {"agree": 0, "disagree": 1}, "mean_difference": 0.04, "mean_absolute_difference_as_percent_of_the_mean_size": 38.0, "mean_absolute_difference_in_changes_between_members_as_percent_of_their_mean_size": 230.2}, "ωB97M-V on a cluster against r²SCAN+rVV10": {"on_each_member's_sign": {"agree": 2, "disagree": 0}, "on_each_pair's_order": {"agree": 1, "disagree": 0}, "mean_difference": 0.02, "mean_absolute_difference_as_percent_of_the_mean_size": 11.2, "mean_absolute_difference_in_changes_between_members_as_percent_of_their_mean_size": 67.9}}}, {"quantity": "the saddle's energy from the gas, in eV", "methods_and_checks": ["Plane-wave PAW DFT on slabs in VASP 6.6.1, with no zero-point terms. A learned potential proposed the structures, r²SCAN+rVV10 converged them, and any other method is a single point on those. Where 17 saddles from the same search were set against experiments, mostly for small molecules on silicon and metals, r²SCAN+rVV10's energy from the gas was off by 0.38 eV on average (70% of their mean size), and too low in 16. Against seven measured activation energies of eliminations from silanes, halodisilanes and germanes in the gas, r²SCAN+rVV10 with zero-point terms was off by 0.18 eV on average (8%), and missed our mark on the changes between like reactions (0.28 eV off, or about 100% of their mean size). On those molecules ωB97M-V (7%) and CCSD(T) (5%) met our marks. The highest step of one atom's removal didn't predict the measured activation energies of eight whole etches of Si and SiO₂, and missed our mark. Three of those, all by halogens or their atoms, had a stage for which no path to a stable product was found, and the other five were off by 0.8 eV on average (about 80%). These checks, and any counts of repeated searches, are from calculations in our DFT code, another code. The quickest 26 of 28 steps that were searched afresh in both codes had the same sort of outcome, though in one a search found only a part of the path. Their r²SCAN+rVV10 barriers and other energies differed by a mean 0.018 eV (under 2%), and by at most 0.05 eV but for two reaction energies (0.13 and 0.28 eV), whose searches probably found different products. The other 2 weren't compared. RPBE has no dispersion term, so can put a state that dispersion binds, as it does a large adsorbed molecule, far too high. The methods' agreement is therefore also counted without it. A value “on a cluster” is a hybrid's on the slab, corrected to the named method on a cluster that is cut from it, and so isn't independent of that hybrid's."], "members": [{"member": "0, (*O)₂SiF₂, bond to *O (a back bond)", "r²SCAN+rVV10": 0.06, "CCSD(T) on a cluster": 0.53, "HSE06-D3(BJ)": 0.36, "rev-vdW-DF2": 0.19, "RPBE": 1.44, "ωB97M-V on a cluster": 0.38}, {"member": "1, (*O)SiF₃, bond to *O (a back bond)", "r²SCAN+rVV10": -0.5, "CCSD(T) on a cluster": -0.15, "HSE06-D3(BJ)": -0.24, "rev-vdW-DF2": -0.36, "RPBE": 0.76, "ωB97M-V on a cluster": -0.26}], "agreement": {"margin": 0.03, "all methods but CCSD(T) on a cluster and RPBE and ωB97M-V on a cluster": {"on_each_member's_sign": {"agree": 2, "disagree": 0}, "on_each_pair's_order": {"agree": 1, "disagree": 0}}, "all methods": {"on_each_member's_sign": {"agree": 1, "disagree": 1}, "on_each_pair's_order": {"agree": 1, "disagree": 0}}, "HSE06-D3(BJ) against r²SCAN+rVV10": {"on_each_member's_sign": {"agree": 2, "disagree": 0}, "on_each_pair's_order": {"agree": 1, "disagree": 0}, "mean_difference": 0.28, "mean_absolute_difference_as_percent_of_the_mean_size": 100.0, "mean_absolute_difference_in_changes_between_members_as_percent_of_their_mean_size": 7.1}, "rev-vdW-DF2 against r²SCAN+rVV10": {"on_each_member's_sign": {"agree": 2, "disagree": 0}, "on_each_pair's_order": {"agree": 1, "disagree": 0}, "mean_difference": 0.135, "mean_absolute_difference_as_percent_of_the_mean_size": 48.2, "mean_absolute_difference_in_changes_between_members_as_percent_of_their_mean_size": 1.8}, "CCSD(T) on a cluster against r²SCAN+rVV10": {"on_each_member's_sign": {"agree": 2, "disagree": 0}, "on_each_pair's_order": {"agree": 1, "disagree": 0}, "mean_difference": 0.41, "mean_absolute_difference_as_percent_of_the_mean_size": 146.4, "mean_absolute_difference_in_changes_between_members_as_percent_of_their_mean_size": 21.4}, "RPBE against r²SCAN+rVV10": {"on_each_member's_sign": {"agree": 1, "disagree": 1}, "on_each_pair's_order": {"agree": 1, "disagree": 0}, "mean_difference": 1.32, "mean_absolute_difference_as_percent_of_the_mean_size": 471.4, "mean_absolute_difference_in_changes_between_members_as_percent_of_their_mean_size": 21.4}, "ωB97M-V on a cluster against r²SCAN+rVV10": {"on_each_member's_sign": {"agree": 2, "disagree": 0}, "on_each_pair's_order": {"agree": 1, "disagree": 0}, "mean_difference": 0.28, "mean_absolute_difference_as_percent_of_the_mean_size": 100.0, "mean_absolute_difference_in_changes_between_members_as_percent_of_their_mean_size": 14.3}}}, {"quantity": "the adsorption energy, in eV", "methods_and_checks": ["Plane-wave PAW DFT on slabs in VASP 6.6.1, with no zero-point terms. A learned potential proposed the structures, r²SCAN+rVV10 converged them, and any other method is a single point on those. Where 17 saddles from the same search were set against experiments, mostly for small molecules on silicon and metals, r²SCAN+rVV10's energy from the gas was off by 0.38 eV on average (70% of their mean size), and too low in 16. Against seven measured activation energies of eliminations from silanes, halodisilanes and germanes in the gas, r²SCAN+rVV10 with zero-point terms was off by 0.18 eV on average (8%), and missed our mark on the changes between like reactions (0.28 eV off, or about 100% of their mean size). On those molecules ωB97M-V (7%) and CCSD(T) (5%) met our marks. The highest step of one atom's removal didn't predict the measured activation energies of eight whole etches of Si and SiO₂, and missed our mark. Three of those, all by halogens or their atoms, had a stage for which no path to a stable product was found, and the other five were off by 0.8 eV on average (about 80%). These checks, and any counts of repeated searches, are from calculations in our DFT code, another code. The quickest 26 of 28 steps that were searched afresh in both codes had the same sort of outcome, though in one a search found only a part of the path. Their r²SCAN+rVV10 barriers and other energies differed by a mean 0.018 eV (under 2%), and by at most 0.05 eV but for two reaction energies (0.13 and 0.28 eV), whose searches probably found different products. The other 2 weren't compared. RPBE has no dispersion term, so can put a state that dispersion binds, as it does a large adsorbed molecule, far too high. The methods' agreement is therefore also counted without it. A value “on a cluster” is a hybrid's on the slab, corrected to the named method on a cluster that is cut from it, and so isn't independent of that hybrid's."], "members": [{"member": "0, (*O)₂SiF₂, bond to *O (a back bond)", "r²SCAN+rVV10": -1.28, "CCSD(T) on a cluster": -1.15, "HSE06-D3(BJ)": -1.17, "rev-vdW-DF2": -1.18, "RPBE": -0.55, "ωB97M-V on a cluster": -1.16}, {"member": "1, (*O)SiF₃, bond to *O (a back bond)", "r²SCAN+rVV10": -1.29, "CCSD(T) on a cluster": -1.14, "HSE06-D3(BJ)": -1.16, "rev-vdW-DF2": -1.16, "RPBE": -0.54, "ωB97M-V on a cluster": -1.15}], "agreement": {"margin": 0.03, "all methods but CCSD(T) on a cluster and RPBE and ωB97M-V on a cluster": {"on_each_member's_sign": {"agree": 2, "disagree": 0}, "on_each_pair's_order": {"agree": 0, "disagree": 0, "too_close_to_tell": 1}}, "all methods": {"on_each_member's_sign": {"agree": 2, "disagree": 0}, "on_each_pair's_order": {"agree": 0, "disagree": 0, "too_close_to_tell": 1}}, "HSE06-D3(BJ) against r²SCAN+rVV10": {"on_each_member's_sign": {"agree": 2, "disagree": 0}, "on_each_pair's_order": {"agree": 0, "disagree": 0, "too_close_to_tell": 1}, "mean_difference": 0.12, "mean_absolute_difference_as_percent_of_the_mean_size": 9.3, "mean_absolute_difference_in_changes_between_members_as_percent_of_their_mean_size": null}, "rev-vdW-DF2 against r²SCAN+rVV10": {"on_each_member's_sign": {"agree": 2, "disagree": 0}, "on_each_pair's_order": {"agree": 0, "disagree": 0, "too_close_to_tell": 1}, "mean_difference": 0.115, "mean_absolute_difference_as_percent_of_the_mean_size": 8.9, "mean_absolute_difference_in_changes_between_members_as_percent_of_their_mean_size": null}, "CCSD(T) on a cluster against r²SCAN+rVV10": {"on_each_member's_sign": {"agree": 2, "disagree": 0}, "on_each_pair's_order": {"agree": 0, "disagree": 0, "too_close_to_tell": 1}, "mean_difference": 0.14, "mean_absolute_difference_as_percent_of_the_mean_size": 10.9, "mean_absolute_difference_in_changes_between_members_as_percent_of_their_mean_size": null}, "RPBE against r²SCAN+rVV10": {"on_each_member's_sign": {"agree": 2, "disagree": 0}, "on_each_pair's_order": {"agree": 0, "disagree": 0, "too_close_to_tell": 1}, "mean_difference": 0.74, "mean_absolute_difference_as_percent_of_the_mean_size": 57.6, "mean_absolute_difference_in_changes_between_members_as_percent_of_their_mean_size": null}, "ωB97M-V on a cluster against r²SCAN+rVV10": {"on_each_member's_sign": {"agree": 2, "disagree": 0}, "on_each_pair's_order": {"agree": 0, "disagree": 0, "too_close_to_tell": 1}, "mean_difference": 0.13, "mean_absolute_difference_as_percent_of_the_mean_size": 10.1, "mean_absolute_difference_in_changes_between_members_as_percent_of_their_mean_size": null}}}, {"quantity": "the reaction energy, in eV", "methods_and_checks": ["Plane-wave PAW DFT on slabs in VASP 6.6.1, with no zero-point terms. A learned potential proposed the structures, r²SCAN+rVV10 converged them, and any other method is a single point on those. Where 17 saddles from the same search were set against experiments, mostly for small molecules on silicon and metals, r²SCAN+rVV10's energy from the gas was off by 0.38 eV on average (70% of their mean size), and too low in 16. Against seven measured activation energies of eliminations from silanes, halodisilanes and germanes in the gas, r²SCAN+rVV10 with zero-point terms was off by 0.18 eV on average (8%), and missed our mark on the changes between like reactions (0.28 eV off, or about 100% of their mean size). On those molecules ωB97M-V (7%) and CCSD(T) (5%) met our marks. The highest step of one atom's removal didn't predict the measured activation energies of eight whole etches of Si and SiO₂, and missed our mark. Three of those, all by halogens or their atoms, had a stage for which no path to a stable product was found, and the other five were off by 0.8 eV on average (about 80%). These checks, and any counts of repeated searches, are from calculations in our DFT code, another code. The quickest 26 of 28 steps that were searched afresh in both codes had the same sort of outcome, though in one a search found only a part of the path. Their r²SCAN+rVV10 barriers and other energies differed by a mean 0.018 eV (under 2%), and by at most 0.05 eV but for two reaction energies (0.13 and 0.28 eV), whose searches probably found different products. The other 2 weren't compared. RPBE has no dispersion term, so can put a state that dispersion binds, as it does a large adsorbed molecule, far too high. The methods' agreement is therefore also counted without it. A value “on a cluster” is a hybrid's on the slab, corrected to the named method on a cluster that is cut from it, and so isn't independent of that hybrid's."], "members": [{"member": "0, (*O)₂SiF₂, bond to *O (a back bond)", "note": "It's to the lowest product found, which is at another bond or site than the path. The path's own is -0.07 eV in r²SCAN+rVV10.", "r²SCAN+rVV10": -0.47, "HSE06-D3(BJ)": -0.33, "rev-vdW-DF2": -0.37, "RPBE": 0.05}, {"member": "1, (*O)SiF₃, bond to *O (a back bond)", "note": "It's to the lowest product found. The path's own is +0.56 eV in r²SCAN+rVV10.", "r²SCAN+rVV10": 0.14, "HSE06-D3(BJ)": 0.07, "rev-vdW-DF2": -0.01, "RPBE": -0.72}], "agreement": {"margin": 0.03, "all methods but RPBE": {"on_each_member's_sign": {"agree": 1, "disagree": 0, "too_close_to_tell": 1}, "on_each_pair's_order": {"agree": 1, "disagree": 0}}, "all methods": {"on_each_member's_sign": {"agree": 0, "disagree": 2}, "on_each_pair's_order": {"agree": 0, "disagree": 1}}, "HSE06-D3(BJ) against r²SCAN+rVV10": {"on_each_member's_sign": {"agree": 2, "disagree": 0}, "on_each_pair's_order": {"agree": 1, "disagree": 0}, "mean_difference": 0.035, "mean_absolute_difference_as_percent_of_the_mean_size": 34.4, "mean_absolute_difference_in_changes_between_members_as_percent_of_their_mean_size": 34.4}, "rev-vdW-DF2 against r²SCAN+rVV10": {"on_each_member's_sign": {"agree": 1, "disagree": 0, "too_close_to_tell": 1}, "on_each_pair's_order": {"agree": 1, "disagree": 0}, "mean_difference": -0.025, "mean_absolute_difference_as_percent_of_the_mean_size": 41.0, "mean_absolute_difference_in_changes_between_members_as_percent_of_their_mean_size": 41.0}, "RPBE against r²SCAN+rVV10": {"on_each_member's_sign": {"agree": 0, "disagree": 2}, "on_each_pair's_order": {"agree": 0, "disagree": 1}, "mean_difference": -0.17, "mean_absolute_difference_as_percent_of_the_mean_size": 226.2, "mean_absolute_difference_in_changes_between_members_as_percent_of_their_mean_size": 226.2}}}]}